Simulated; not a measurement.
{"formula": "LaHoPdTe3", "space_group": "P2_1/m", "property": "optical response and colour of a metal", "method": {"name": "r²SCAN+rVV10", "program": "our DFT code", "known_error": "In our tests on 21 metals, its reflectance near 633 nm missed the measured one by 4 percentage points in the median, but by 19 to 28 in copper, TiN and AuAl₂, and in an earlier test by 38 in VN."}, "notes": ["The spectrum is that of independent particles, without local fields or spin–orbit coupling. The free electrons' damping isn't calculated, but taken as 0.1 eV. The transitions between bands are smeared by 0.1 eV, and their lifetimes, which would smooth peaks and dips, are left out.", "A reflectance is a flat surface's at normal incidence, and the colour is that of its mirror reflection in daylight. They and ε are means over polarisations. The film is free-standing and has that mean ε, and the sunlight is AM1.5G. The sphere is far smaller than the wavelength, and a value for a range is a mean over photon energy.", "The remaining notes are on the crystal's structure and ground state.", "Ho is calculated as trivalent, with its 4f electrons held in the core, so their moment and levels are left out. Its PAW file is pslibrary's, regenerated with an added f projector that was set by agreement with VASP.", "The ground state's values with spin–orbit coupling are our DFT code's without it, plus the changes that VASP finds in r²SCAN, since our DFT code can't add it with our PAW files that hold 4f electrons in the core."], "caution": "The crystal's structure or ground state is in some doubt; see the notes after the results.", "structure": {"cell": {"a": 8.183, "b": 4.273, "c": 10.154, "beta": 102.97}, "sites": [["La", "2e", 0.2057, 0.25, 0.2941], ["Ho", "2e", 0.6856, 0.25, 0.1753], ["Pd", "2e", 0.0827, 0.25, 0.5943], ["Te", "2e", 0.0695, 0.25, 0.8585], ["Te", "2e", 0.5871, 0.25, 0.8566], ["Te", "2e", 0.7258, 0.25, 0.4691]], "relaxed_in": "r²SCAN+rVV10", "starting_structure": "a calculated one from the Alexandria database"}, "values": {"unscreened_plasma_energy_of_free_electrons_eV": null, "polarisation_of_plasmon_and_onset": "none, as they are those of the mean ε", "lowest_plasmon_eV": null, "interband_onset_eV": 0.4, "reflectance_percent": {"450 nm": 40, "550 nm": 42, "633 nm": 40, "650 nm": 39}, "permittivity_at_633_nm": {"ε1": 17, "ε2": 7.2}, "interband_ε2": {"0.5 eV": 1.8, "0.75 eV": 2.3, "1 eV": 2.4, "1.25 eV": 3.5, "1.5 eV": 3.9, "2 eV": 8.1, "3 eV": 12, "5 eV": 9.3}, "colour_CIELAB": {"L*": 70, "a*": -1, "b*": 1, "C*": 2}, "sunlight_absorbed_by_an_opaque_piece_percent": 63, "daylight_through_a_10_nm_film_percent": 32, "width_of_hyperbolic_range_eV": 0.0, "absorption_of_a_small_sphere_in_water_um2_per_um3": {"400 to 700 nm": 9.3, "700 to 1350 nm": 1.6}, "mean_interband_ε2_from_800_to_2500_nm": 2.8}, "ground_state": {"method": "r²SCAN+rVV10", "program": "our DFT code", "energy_above_hull_meV_per_atom": 0, "magnetic_order_without_4f_moments": "none"}, "notes_on_the_results": {"notes": ["In this method it is a semimetal, whose few free carriers depend on how the Fermi level is smeared. Their plasma energy comes out about 0.4 eV (0.5 along b, 0.5 perpendicular to the bc plane and 0.2 along c), which is too rough to count as a value, and the plasmon gets none either.", "Up to 8 eV, the mean ε₂ of the transitions between bands has a local peak of 13 at 2.5 eV. It first reaches 1 at 0.40 eV.", "At 633 nm, depending on the polarisation, the reflectance runs from 38 to 41%, a contrast of 3 points.", "The absorption of a small sphere of it in water has no strong, clear peak between 0.5 and 5 eV, but rises to 42 μm² per μm³ by 5 eV. The sphere's plasmon needs ε₁ near −3.5 and a small ε₂.", "From 5.28 eV to 6.63 eV, ε₁ is negative for one polarisation and positive for another. But to count as hyperbolic it has to be larger in size than ε₂ in both, and no such range is 0.05 eV wide. Within that stretch it comes nearest at 5.91 eV, where ε is −1.1 + 7.5i at 33° from c and 1.0 + 7.2i at 46° from a.", "The 4f electrons of Ho are held in the core, so every transition from or to them is missing. r²SCAN+rVV10 misplaces the f levels of La, so the transitions from or to them are unreliable.", "The remaining notes are on the crystal's structure and ground state.", "The ground state's bands, in r²SCAN+rVV10, touch or overlap only slightly, and that functional can close a real gap."]}, "run_times": {"this_property": ["Our DFT code, r²SCAN+rVV10 single point with independent-particle optics (12 atoms, 168 k-points, 84-point k-mesh for the optics, 227 bands, k·p interpolation between the k-points): 1.8 min on 16 vCPUs (Intel Xeon)."]}}